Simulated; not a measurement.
{"formula": "Rb3Zn2MnF9", "space_group": "P-3m1", "property": "relaxed structure and formation energy", "method": {"name": "r²SCAN+U (U = 1.7 eV on Mn)", "program": "dft", "known_error": "On oxides and halides with a U in our tests, it missed measured formation enthalpies by 0.03 eV per atom and volumes by 1% on average. Its competing phases and elements may have used any of our builds. Put on one zero, their energies agreed within 0.13 meV per atom in nine of ten, but about one magnetic run in fifty ended in another state."}, "notes": ["A learned potential took the relaxation's first steps, and DFT finished it. No distortion of lower symmetry was looked for, except any that an order of spins or orbitals brings, so the crystal may be unstable against one.", "The hull is built from a list of measured and predicted phases of these elements, in the same method. Most of those were relaxed by a learned potential and then loosely by DFT, which in a few left the potential's cell as it was.", "The energies of the metals with a U, and of O₂, F₂ and Cl₂, each have a shift that is fitted to measured formation enthalpies.", "In our tests on fluorides of Cr and Co, the method favoured the metal's higher valence by about 0.2 eV per metal atom, which bears on the energy above the hull.", "A label such as Rb1 counts that element's sites, in the structure's order.", "The formation energy is relative to bcc Rb, hcp Zn, Mn's fitted energy and F₂'s fitted energy.", "Our list of phases has no other structure of this formula, so none was compared.", "Its gap is called direct or indirect in the zone of the magnetic cell, which is twice as large as the crystal's primitive cell and folds its bands.", "In our tests on five chlorides and bromides, the gap in r²SCAN with a U was up to 1.5 eV too narrow. We have tested no fluoride, whose gap may be several eV too narrow.", "r²SCAN+U can choose the wrong magnetic order, or give one to a crystal that really has none."], "structure": {"cell": {"a": 5.869, "c": 7.191}, "sites": [["Rb", "1a", 0, 0, 0], ["Rb", "2d", "1/3", "2/3", 0.3318], ["Zn", "2d", "1/3", "2/3", 0.8371], ["Mn", "1b", 0, 0, 0.5], ["F", "3e", 0.5, 0, 0], ["F", "6i", 0.1701, 0.8299, 0.6715]], "relaxed_in": "r²SCAN+U (U = 1.7 eV on Mn)", "before_relaxation": {"source": "a calculated one from the Alexandria database", "space_group": "P-3m1", "cell": {"a": 5.977, "c": 7.323}, "sites": [["Rb", "1a", 0, 0, 0], ["Rb", "2d", "1/3", "2/3", 0.3316], ["Zn", "2d", "1/3", "2/3", 0.8362], ["Mn", "1b", 0, 0, 0.5], ["F", "3e", 0.5, 0, 0], ["F", "6i", 0.1695, 0.8305, 0.6707]]}}, "values": {"formation_energy_eV_per_atom": -2.901, "energy_above_hull_meV_per_atom": 0, "band_gap_eV": 3.63, "gap_is_direct": false, "least_direct_gap_eV": 3.75, "density_g_per_cm3": 4.75, "volume_Å3_per_atom": 14.3, "magnetic_order": "antiferromagnetic", "kind_of_order_is_decided_in_this_method": true, "net_moment_μB_per_formula_unit": 0.0, "dimensions_of_bonding": 3, "is_polar": false, "nearest_neighbours_Å": {"Zn–F": 2.04, "Mn–F": 2.12, "Rb–F": 2.93}, "neighbours": {"Rb1": "12 F at 2.93 Å [RbF₁₂ cuboctahedron]", "Rb2": "12 F (9 at 2.93 and 3 at 2.95 Å) [RbF₁₂ cuboctahedron]", "Zn": "6 F (3 at 2.04 and 3 at 2.06 Å) [ZnF₆ octahedron]", "Mn": "6 F at 2.12 Å [MnF₆ octahedron]", "F1": "2 Zn at 2.06 Å (180° apart) and 4 Rb at 2.93 Å", "F2": "1 Zn at 2.04 Å, 1 Mn at 2.12 Å (Zn–F–Mn 180°) and 4 Rb (3 at 2.93 and 1 at 2.95 Å)"}, "shortest_distances_of_other_pairs_Å": {"Rb–Zn": 3.56, "Rb–Mn": 3.6}, "lowest_mixture_of_other_formulas": [{"formula": "Rb2ZnMnF6", "space_group": "Fm-3m", "share_of_atoms": 0.667, "formation_energy_eV_per_atom": -2.937, "structure_is_from": "Alexandria"}, {"formula": "RbZnF3", "space_group": "Pm-3m", "share_of_atoms": 0.333, "formation_energy_eV_per_atom": -2.83, "structure_is_by_analogy": true}], "energy_above_that_mixture_meV_per_atom": 0}, "notes_on_the_results": {"notes": ["Through its 6 F, Zn shares corners with 3 Zn (Zn–F–Zn 180°) and 3 Mn. Through its 6 F, Mn shares corners with 6 Zn. That count leaves out Rb.", "The relaxed crystal is itself among the listed phases, one from Alexandria.", "Occupations of the d shells' natural orbitals, out of 1 for each spin, with U = 1.7 eV on Mn: Mn, majority 1.00 × 3, 0.99 × 2 and minority 0.07 × 2, 0.03 × 3."]}, "run_times": {"relaxation_and_ground_state": ["The learned potential PET-OMat, first guess at the structure, which DFT may not use (15 atoms): 9 s on 4 vCPUs (AMD EPYC).", "r²SCAN+U single point, 5 runs (spin-polarised): from 5 s (15 atoms, 36 k-points, light settings) to 15 s (15 atoms, 4×4×4 k-mesh) on 4 vCPUs, summing to 53 s.", "r²SCAN+U single point, 4 runs (spin-polarised): from 10 s (30 atoms, 24 k-points, light settings) to 15 s (30 atoms, 144 k-points) on 16 vCPUs, summing to 48 s.", "r²SCAN+U relaxation (15 atoms, 4×4×4 k-mesh, spin-polarised, 5 steps): 13 s on 16 vCPUs (AMD EPYC).", "r²SCAN+U single point with band energies, 2 runs (30 atoms, 144 k-points, spin-polarised): 17 s (bands at 25 k-points) and 75 s (bands at 75 k-points) on 16 vCPUs.", "Together these used 45 vCPU-minutes."]}}